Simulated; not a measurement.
{"formula": "ZrRhBi", "space_group": "F-43m", "property": "relaxed structure and formation energy", "method": {"name": "r²SCAN", "program": "dft", "known_error": "On compounds other than oxides and halides in our tests, it missed measured formation enthalpies by 0.06 eV per atom and volumes by 1.6% on average. Its competing phases and elements may have used one too. Put on one zero, their energies agreed within 0.13 meV per atom in nine of ten, but about one magnetic run in fifty ended in another state."}, "notes": ["A learned potential took the relaxation's first steps, and DFT finished it. No distortion of lower symmetry was looked for, except any that an order of spins or orbitals brings, so the crystal may be unstable against one.", "The values with spin–orbit coupling rest on a further run, with no atom moved. All the others leave it out. In our tests on four compounds of Pb, formation energies lay 0.12 eV per atom below measured enthalpies on average without the coupling, and 0.03 below with it.", "The hull is built from a list of measured and predicted phases of these elements, in the same method. Most of those were relaxed by a learned potential and then loosely by DFT, which in a few left the potential's cell as it was.", "In our tests the cohesive energies of 22 transition metals missed by 0.4 eV per atom on average, and a compound carries its elements' errors in proportion.", "Without spin–orbit coupling, which lowers free atoms of Tl, Pb, Bi and Po, the cohesive energy is too high.", "The formation energy is relative to ω-Zr (lower in r²SCAN than its usual form), fcc Rh and rhombohedral Bi.", "Our list of phases has no other structure of this formula, so none was compared."], "caution": "Some of these results are doubtful; see the notes after them.", "values": {"formation_energy_eV_per_atom": -0.838, "energy_above_hull_meV_per_atom": 0, "cohesive_energy_eV_per_atom": 5.31, "band_gap_eV": 1.14, "gap_is_direct": false, "least_direct_gap_eV": 1.47, "density_g_per_cm3": 10.19, "volume_Å3_per_atom": 21.91, "magnetic_order": "none", "formation_energy_with_spin_orbit_eV_per_atom": -0.789, "band_gap_with_spin_orbit_eV": 1.08, "least_direct_gap_with_spin_orbit_eV": 1.45, "dimensions_of_bonding": 3, "is_polar": false, "nearest_neighbours_Å": {"Rh–Bi": 2.77, "Zr–Rh": 2.77}, "neighbours": {"Zr": "4 Rh at 2.77 Å and 6 Bi at 3.20 Å", "Rh": "4 Bi at 2.77 Å and 4 Zr at 2.77 Å", "Bi": "4 Rh at 2.77 Å and 6 Zr at 3.20 Å"}, "lowest_mixture_of_other_formulas": [{"formula": "Zr3Rh5", "space_group": "Cmcm", "share_of_atoms": 0.533, "formation_energy_eV_per_atom": -0.865, "structure_is_from": "the Materials Project"}, {"formula": "ZrBi2", "space_group": "Pnnm", "share_of_atoms": 0.4, "formation_energy_eV_per_atom": -0.353, "structure_is_from": "the Materials Project"}, {"formula": "Bi", "share_of_atoms": 0.067}], "energy_above_that_mixture_meV_per_atom": -235}, "structure": {"cell": {"a": 6.406}, "sites": [["Zr", "4a", 0, 0, 0], ["Rh", "4c", 0.25, 0.25, 0.25], ["Bi", "4b", 0.5, 0.5, 0.5]], "relaxed_in": "r²SCAN", "before_relaxation": {"source": "a calculated one, made by putting other elements into a structure from the Materials Project or the Crystallography Open Database and relaxing it with the learned potential PET-OMat", "space_group": "F-43m", "cell": {"a": 6.445}, "sites": [["Zr", "4a", 0, 0, 0], ["Rh", "4c", 0.25, 0.25, 0.25], ["Bi", "4b", 0.5, 0.5, 0.5]]}}, "notes_on_the_results": {"notes": ["The relaxed crystal is itself among the listed phases, one built by analogy with a form of ZrCoBi.", "No moments survive from a start with parallel spins.", "The band gap is indirect, from Γ to X. The least direct gap lies at Γ.", "Spin–orbit coupling narrows the gap in r²SCAN little, if at all. In our tests on such compounds of Pb, Bi or Po, that gap was typically 20 to 30% narrower than HSE06's, which may itself be too wide."]}, "run_times": {"relaxation_and_ground_state": ["r²SCAN single point, 3 runs (3 atoms): from 5 s (8×8×8 k-mesh) to 8 s (5×5×5 k-mesh) on 4 vCPUs (AMD EPYC), summing to 20 s.", "r²SCAN relaxation (3 atoms, 5×5×5 k-mesh, 4 steps): 7 s on 4 vCPUs (AMD EPYC).", "r²SCAN single point with band energies, 2 runs (3 atoms, 5×5×5 k-mesh): 8 s (bands at 47 k-points) and 8 s (bands at 11 k-points) on 4 vCPUs (AMD EPYC).", "r²SCAN+SOC single point with band energies (3 atoms, 5×5×5 k-mesh, bands at 9 k-points): 8 s on 4 vCPUs (AMD EPYC).", "Together these used 3.4 vCPU-minutes."]}}